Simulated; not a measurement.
{"material": "amorphous Y₅₂Hf₄₈ oxide", "family": "amorphous high-κ oxides", "design": {"base": "Hf", "second": "Y", "second_percent": 52, "third": null, "third_percent": 0, "fourth": null, "fourth_percent": 0, "nitrogen": 0}, "nominal_atomic_percent": {"Hf": 17.52, "O": 63.5, "Y": 18.98}, "method": "One cell of this glass, which learned potentials quenched from the melt and DFT then relaxed. One cell's values scatter about the glass's. Springs kept the hot anions from pairing. So fast a quench leaves more disorder than a real glass has, and the composition may really crystallise or unmix. VASP then calculated the cells in r²SCAN+rVV10 at one k-point, without spin. A cell counts as relaxed if no force is over 0.15 eV/Å. A learned potential proposes how the ions follow a strain or a field, and directions in which it slides are pinned. That can leave one cell's modulus a fifth too high. The moduli are Voigt's averages, an upper bound. Neighbours are counted within 1.32 times the cation's usual distance to its three nearest anions, and their means are over the cations. The mean bond length averages each kind of bond's median. The formation energy is from the elements' crystals and molecules, whose runs had their own cutoff and k-meshes, with no correction. The electrons' responses are plain r²SCAN's. The spectrum is of independent electrons on a finer mesh, with the empty bands raised by HSE06's shift. Tauc's line is fitted where α is 30,000 to 200,000 per cm, and no gap is given where it ends well below the cells' lowest transitions. The index is at 633 nm, from ε∞ in a finite field, with that spectrum's dispersion.", "check_against_measurements": {"summary": "Against measurements on dense films and bulk glasses of oxides and oxynitrides, this method's mean error, and its root-mean-square error in a change, were: density 1% low and 5% (45 cases); Young's modulus 18% low and 21% (29 cases); index 1% high and 3% (34 cases); dielectric constant κ 3% low and 37% (76 cases); Tauc gap 13% low and 23% (31 cases, and 1 with no value). Over amorphous materials of all sorts, they were 1% high and 2% for 50 bond lengths, and 1% high and 13% for 53 coordination numbers. No formation energy or thermal conductivity was compared.", "properties": {"density": {"bar": "met", "least_change_taken_as_resolved": "12%"}, "Young's modulus": {"bar": "missed, with an error in a change of 21% (23% among films), against a bar of 11% and 64% for predicting no change", "least_change_taken_as_resolved": "26%"}, "refractive index": {"bar": "missed, with an error in a change of 4.1% among films, against a bar of 3.5% and 19% for predicting no change", "least_change_taken_as_resolved": "7%"}, "dielectric constant κ": {"bar": "missed, with an error in a change of 37% (45% among films), against a bar of 15% and 90% for predicting no change", "least_change_taken_as_resolved": "57%"}, "Tauc gap": {"bar": "missed, with an error in a change of 23%, against a bar of 9% and 39% for predicting no change", "least_change_taken_as_resolved": "26%"}, "mean bond length": {"bar": "missed, with an error in a change of 2.7% among films, against a bar of 2% and 22% for predicting no change", "least_change_taken_as_resolved": "4%"}, "mean coordination number": {"bar": "missed, with an error in a change of 13% (15% among films), against a bar of 10% and 69% for predicting no change", "least_change_taken_as_resolved": "17%"}}}, "atoms_in_the_cell": {"Hf": 17, "O": 61, "Y": 18}, "density_g_per_cm3": 7.438, "youngs_modulus_gpa": 120.023, "mean_coordination": 6.543, "mean_bond_length_angstrom": 2.23, "formation_energy_ev_per_atom": -3.798, "static_dielectric_constant": 18.874, "refractive_index": 2.053, "tauc_gap_ev": 5.306, "bulk_modulus_gpa": 120.601, "shear_modulus_gpa": 44.982, "electronic_dielectric_constant": 4.096, "hse06_gap_between_levels_at_gamma_ev": 5.061, "failures": [], "structure_from_the_learned_potential": {"cubic_cell_side_angstrom": 10.815, "positions_angstrom": {"Hf": [[0.979, 6.342, 9.678], [6.837, 2.283, 8.233], [2.187, 5.233, 1.843], [5.023, 10.021, 8.188], [3.406, 10.057, 2.878], [10.553, 1.153, 2.736], [10.378, 3.876, 0.747], [10.063, 6.801, 6.633], [2.836, 8.46, 6.497], [1.32, 1.303, 5.816], [1.83, 4.926, 5.85], [0.491, 8.96, 0.854], [3.611, 2.248, 7.819], [7.553, 3.152, 2.542], [5.976, 0.963, 5.143], [9.235, 3.031, 5.569], [6.93, 6.168, 1.151]], "O": [[2.58, 4.099, 7.533], [1.521, 9.642, 2.47], [10.016, 10.589, 1.358], [5.239, 5.927, 10.645], [2.75, 4.759, 3.996], [0.584, 5.642, 7.67], [3.052, 2.348, 5.737], [7.066, 9.63, 7.457], [1.672, 7.219, 0.731], [5.556, 8.975, 9.803], [6.903, 0.745, 9.448], [7.633, 9.984, 0.673], [10.057, 4.964, 9.796], [6.031, 6.348, 4.768], [10.797, 8.134, 9.816], [8.223, 4.349, 4.234], [4.339, 0.392, 4.21], [9.521, 10.37, 8.679], [7.527, 7.375, 2.549], [1.668, 1.472, 7.978], [0.335, 6.265, 4.925], [0.092, 2.297, 10.134], [6.535, 3.817, 9.511], [0.222, 5.063, 2.331], [5.22, 0.934, 7.037], [3.305, 3.587, 1.607], [4.176, 0.745, 9.396], [8.566, 7.357, 7.831], [5.262, 3.438, 7.249], [8.544, 4.859, 1.507], [1.77, 10.223, 6.009], [10.196, 8.049, 2.445], [3.746, 6.484, 2.009], [8.758, 2.722, 8.533], [10.026, 10.361, 4.153], [6.13, 4.569, 2.132], [7.248, 10.374, 4.585], [9.066, 2.056, 3.79], [8.859, 4.807, 6.685], [4.815, 8.774, 6.482], [2.937, 8.507, 4.364], [0.849, 2.481, 1.714], [0.411, 3.424, 5.825], [6.353, 1.985, 1.364], [10.134, 1.283, 6.369], [3.672, 3.249, 9.617], [4.646, 9.164, 1.68], [2.867, 6.71, 9.147], [9.069, 2.36, 1.32], [7.506, 2.093, 6.218], [1.489, 1.26, 3.835], [6.231, 5.958, 7.47], [5.875, 2.708, 4.13], [1.451, 10.394, 10.583], [0.604, 8.28, 6.851], [1.475, 4.681, 0.004], [7.86, 6.868, 10.388], [3.15, 6.458, 6.185], [3.572, 0.879, 1.662], [3.061, 9.348, 8.271], [8.982, 7.937, 5.209]], "Y": [[0.127, 3.368, 8.293], [5.134, 3.61, 0.419], [3.917, 7.662, 0.097], [8.879, 10.325, 6.211], [4.379, 5.238, 8.473], [7.932, 8.865, 9.449], [4.092, 6.644, 4.076], [3.46, 2.452, 3.484], [0.568, 8.701, 4.271], [5.591, 0.078, 0.435], [8.028, 5.333, 8.824], [8.355, 9.41, 2.69], [9.384, 6.138, 3.32], [0.89, 10.032, 8.514], [9.008, 0.99, 10.351], [6.456, 4.482, 5.652], [2.228, 1.755, 0.052], [6.806, 7.729, 6.292]]}}, "structure_relaxed_by_dft": {"cubic_cell_side_angstrom": 10.78, "positions_angstrom": {"Hf": [[0.912, 6.344, 9.662], [6.895, 2.283, 8.163], [2.184, 5.137, 1.764], [4.961, 9.995, 8.175], [3.33, 10.049, 2.898], [10.511, 1.124, 2.789], [10.289, 3.82, 0.741], [10.015, 6.781, 6.553], [2.8, 8.424, 6.504], [1.369, 1.359, 5.819], [1.876, 4.862, 5.775], [0.468, 8.915, 0.867], [3.646, 2.302, 7.814], [7.523, 3.074, 2.625], [5.941, 0.827, 5.159], [9.168, 3.027, 5.74], [6.94, 6.066, 1.117]], "O": [[2.549, 4.134, 7.573], [1.442, 9.676, 2.488], [9.944, 10.506, 1.409], [5.237, 5.857, 10.547], [2.763, 4.746, 3.9], [0.553, 5.68, 7.67], [3.02, 2.583, 5.706], [6.98, 9.646, 7.47], [1.63, 7.159, 0.738], [5.514, 8.948, 9.79], [6.938, 0.822, 9.466], [7.582, 9.899, 0.696], [9.981, 4.975, 9.794], [5.975, 6.417, 4.696], [10.72, 8.139, 9.785], [8.155, 4.267, 4.248], [4.246, 0.414, 4.238], [9.454, 10.37, 8.665], [7.504, 7.269, 2.519], [1.734, 1.533, 8.016], [0.413, 6.208, 4.893], [10.688, 2.266, 10.076], [6.799, 3.711, 9.589], [0.229, 5.009, 2.284], [5.138, 0.953, 7.025], [3.318, 3.504, 1.522], [4.181, 0.769, 9.413], [8.556, 7.448, 7.745], [5.38, 3.459, 7.268], [8.511, 4.773, 1.531], [1.898, 10.282, 6.076], [10.166, 7.971, 2.422], [3.738, 6.388, 1.919], [8.779, 3.057, 7.919], [9.954, 10.318, 4.163], [6.096, 4.5, 2.153], [7.123, 10.114, 4.592], [9.084, 2.039, 3.9], [8.752, 5.07, 6.444], [4.769, 8.814, 6.427], [2.853, 8.485, 4.355], [0.83, 2.429, 1.67], [0.37, 3.456, 5.912], [6.312, 1.893, 1.452], [10.218, 1.237, 6.402], [3.764, 3.304, 9.551], [4.576, 9.092, 1.741], [2.809, 6.72, 9.118], [9.039, 2.283, 1.424], [7.571, 1.677, 6.21], [1.511, 1.303, 3.843], [6.193, 6.029, 7.405], [5.912, 2.616, 4.198], [1.407, 10.386, 10.559], [0.606, 8.319, 6.742], [1.449, 4.576, 10.693], [7.839, 6.818, 10.319], [3.181, 6.401, 6.149], [3.55, 0.852, 1.643], [3.03, 9.287, 8.3], [8.99, 7.859, 5.061]], "Y": [[0.299, 3.436, 8.331], [5.198, 3.536, 0.382], [3.907, 7.626, 0.084], [8.829, 10.394, 6.252], [4.332, 5.318, 8.409], [7.883, 8.813, 9.41], [4.046, 6.685, 3.977], [3.539, 2.469, 3.455], [0.515, 8.647, 4.273], [5.546, 0.038, 0.471], [8.02, 5.355, 8.686], [8.307, 9.296, 2.74], [9.365, 6.053, 3.34], [0.865, 10.064, 8.469], [8.952, 0.85, 10.497], [6.415, 4.59, 5.581], [2.218, 1.752, 0.056], [6.801, 7.813, 6.181]]}}, "run_times": ["melt and quench on the learned potential PET-MAD-S 1.6 (with VASP's single points, to correct its pressure), 6 runs (96 to 104 atoms): 7,079 to 14,884 s each on 4 vCPUs (AMD EPYC).", "r²SCAN+rVV10 relaxation in VASP, 6 runs (96 to 104 atoms): 472 to 7,644 s each on 16 vCPUs (AMD EPYC, Intel Xeon).", "r²SCAN response to a field in VASP, 4 runs (96 to 104 atoms): 1,933 to 3,213 s each on 16 vCPUs (AMD EPYC).", "r²SCAN+rVV10 force constants in VASP, 4 runs (96 to 104 atoms): 607 to 1,058 s each on 16 vCPUs (AMD EPYC).", "r²SCAN+rVV10 elastic constants in VASP, 6 runs (96 to 104 atoms): 1,005 to 2,116 s each on 16 vCPUs (AMD EPYC).", "HSE06 levels in VASP, 4 runs (96 to 104 atoms): 305 to 1,297 s each on 16 vCPUs (AMD EPYC).", "r²SCAN optical spectrum in VASP, 4 runs (96 to 104 atoms): 846 to 1,387 s each on 16 vCPUs (AMD EPYC)."]}